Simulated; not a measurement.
{"formula": "K3OsO4(OH)2", "space_group": "P2_1/m", "property": "Mössbauer parameters", "of": {"nucleus": "189Os"}, "method": {"name": "r²SCAN", "program": "dft", "known_error": "These runs use the DFT code's usual PAW data, as the ground state did."}, "notes": ["The parameters are for atoms at rest. Velocities are for the γ ray of 36.2 keV. The coupling is eQVzz, for the ground level's tabulated quadrupole moment Q of +860 mb (Stone, IAEA, INDC(NDS)-0833, 2021).", "The hyperfine field rests on the calculated magnetic order, leaves out its orbital and dipolar parts, which can be as large, and isn't given as a value. It has hardly been tested at this nucleus, and may be several times off.", "The isomer shift is against a source of ¹⁸⁹Ir, from the density at the nucleus by a straight line that is fitted to the measured shifts of 5 sites. So few sites, none of them in an alloy, make the known error itself unsure, and three of them are complex ions, which we calculated in salts of our own choice. We haven't compared this nucleus's calculated couplings with measured ones.", "Spin–orbit coupling is left out, which can move the gradients at and beside Os. In our tests it moved some heavy elements' by next to nothing, and Bi's in Bi₂Se₃ by over half.", "The gradients are those of the magnetic state, whose order, uneven filling of the orbitals or slight distortion can give a site a gradient or an asymmetry that the structure's symmetry forbids.", "The gradient at Os depends on how its open d shell is filled, which spin–orbit coupling, left out here, can change. In our tests on four salts of Fe with nearly degenerate d orbitals, the splittings were mostly 1.6 to 3 times too large.", "The remaining notes are on the crystal's structure and ground state.", "The magnetic orders were compared without spin–orbit coupling, which is strong on Os, and can change which is lowest.", "r²SCAN can choose the wrong magnetic order, or give one to a crystal that really has none."], "caution": "The crystal's structure or ground state is in some doubt; see the notes after the results.", "structure": {"cell": {"a": 6.399, "b": 9.439, "c": 6.49, "beta": 117.56}, "sites": [["K", "2e", -0.0013, 0.25, 0.065], ["K", "4f", 0.2427, 0.5721, 0.5215], ["Os", "2e", 0.3943, 0.25, 0.8088], ["O", "2e", 0.1472, 0.25, 0.5255], ["O", "2e", 0.5221, 0.25, 0.116], ["O", "4f", 0.1802, 0.0843, 0.8448], ["O", "4f", 0.4279, 0.6121, 0.228], ["H", "4f", 0.2823, 0.0308, 0.9831]], "relaxed_in": "r²SCAN", "starting_structure": "a guess, made by putting other elements into another crystal's structure, and relaxing or resizing it with learned potentials"}, "values": {"sites": {"Os": {"isomer_shift_mm_per_s": -2.02, "quadrupole_coupling_mm_per_s": -8.77, "Vzz_1e21_V_per_m2": -12.3, "asymmetry": 0.64, "Vzz_axis": "towards a neighbouring O", "contact_hyperfine_field_T": null}}}, "ground_state": {"method": "r²SCAN", "program": "dft", "energy_above_hull_meV_per_atom": 0, "magnetic_order": "ferromagnetic", "kind_of_order_is_decided_in_this_method": false}, "notes_on_the_results": {"notes": ["At Os the calculation gives a contact hyperfine field of −33.1 T, counted as positive along the crystal's net spin moment.", "By Löwdin's projections in the DFT code, Os's d orbitals hold 5.49 electrons, and dxy + dx²−y² − (dxz + dyz)/2 − dz² is +0.38, with z along the axis of Vzz. These counts move charge from anions to cations, so they compare only between sites with like neighbours, and to about 0.03 electron. A positive imbalance makes Vzz more positive, but uneven p orbitals, which aren't counted, often outweigh it.", "The remaining notes are on the crystal's structure and ground state.", "The magnetic order is undecided, since the lowest states are too close to rank with confidence.", "The gap depends on the order: in r²SCAN and on the same k-points, another state, with opposed spins and no net moment, has a gap that is 0.07 eV wider.", "Without a U, the gap in r²SCAN of a compound with moments on an open d shell can be several times too narrow."]}, "run_times": {"this_property": ["r²SCAN single point with electric field gradients (24 atoms, 120 k-points, spin-polarised): 4.3 min on 4 vCPUs (Intel Xeon).", "r²SCAN single point (24 atoms, 120 k-points, spin-polarised): 54 s on 16 vCPUs (Intel Xeon).", "Together these used 31 vCPU-minutes."]}}